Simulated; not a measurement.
{"formula": "AcGaWO6", "space_group": "P312", "property": "relaxed structure and formation energy", "method": {"name": "r²SCAN", "program": "dft", "known_error": "On oxides and halides in our tests, it missed measured formation enthalpies by 0.07 eV per atom and volumes by 1% on average."}, "notes": ["A learned potential took the relaxation's first steps, and DFT finished it. No distortion of lower symmetry was looked for, except any that an order of spins or orbitals brings, so the crystal may be unstable against one.", "The values with spin–orbit coupling rest on a further run, with no atom moved. All the others leave it out.", "The hull is built from a list of measured and predicted phases of these elements, in the same method. Most of those were relaxed by a learned potential and then loosely by DFT, which in a few left the potential's cell as it was.", "In our tests the cohesive energies of 22 transition metals missed by 0.4 eV per atom on average, and a compound carries its elements' errors in proportion.", "Our list of phases has no other structure of this formula, so none was compared.", "Actinium has no stable isotope, so this crystal is radioactive.", "In a wide-gap oxide of Ti, V, Nb, Ta, Mo or W, the gap in r²SCAN is typically 0 to 15% below the measured edge of absorption, by our tests.", "With spin–orbit coupling a gap in r²SCAN is usually too narrow, so it needn't be nearer the real one than the gap without."], "structure": {"cell": {"a": 5.191, "c": 5.333}, "sites": [["Ga", "1a", 0, 0, 0], ["Ac", "1d", "1/3", "2/3", 0.5], ["W", "1e", "2/3", "1/3", 0], ["O", "6l", 0.3415, 0.0556, 0.2052]], "relaxed_in": "r²SCAN", "before_relaxation": {"source": "a calculated one from the Alexandria database", "space_group": "P312", "cell": {"a": 5.264, "c": 5.372}, "sites": [["Ga", "1a", 0, 0, 0], ["Ac", "1d", "1/3", "2/3", 0.5], ["W", "1e", "2/3", "1/3", 0], ["O", "6l", 0.3412, 0.0504, 0.2063]]}}, "values": {"formation_energy_eV_per_atom": -2.73, "energy_above_hull_meV_per_atom": 64, "cohesive_energy_eV_per_atom": 6.22, "band_gap_eV": 3.1, "gap_is_direct": false, "least_direct_gap_eV": 3.21, "density_g_per_cm3": 7.69, "volume_Å3_per_atom": 13.83, "magnetic_order": "none", "formation_energy_with_spin_orbit_eV_per_atom": -2.723, "band_gap_with_spin_orbit_eV": 2.96, "least_direct_gap_with_spin_orbit_eV": 3.07, "dimensions_of_bonding": 3, "is_polar": false, "nearest_neighbours_Å": {"W–O": 1.92, "Ga–O": 1.98, "Ac–O": 2.54}, "neighbours": {"Ga": "6 O at 1.98 Å [GaO₆ octahedron, angles 78 to 99°]", "Ac": "6 O at 2.54 Å [AcO₆ octahedron, angles 86 to 95°]", "W": "6 O at 1.92 Å [WO₆ octahedron, angles 81 to 99°]", "O": "1 W at 1.92 Å, 1 Ga at 1.98 Å (W–O–Ga 100°) and 1 Ac at 2.54 Å"}, "shortest_distances_of_other_pairs_Å": {"Ga–W": 3.0}, "lowest_mixture_of_other_formulas": [{"formula": "Ac2W2O9", "space_group": "P-1", "share_of_atoms": 0.722, "formation_energy_eV_per_atom": -3.066, "structure_is_by_analogy": true}, {"formula": "Ga2O3", "space_group": "C2/m", "share_of_atoms": 0.278, "formation_energy_eV_per_atom": -2.087, "structure_is_from": "the Materials Project"}], "energy_above_that_mixture_meV_per_atom": 64}, "notes_on_the_results": {"notes": ["Through its 6 O, Ga shares edges with 3 W, and corners with 6 Ac. Through its 6 O, Ac shares corners with 6 Ga and 6 W. Through its 6 O, W shares edges with 3 Ga, and corners with 6 Ac.", "The formation energy is relative to α-Ga, fcc Ac, bcc W and O₂ molecules.", "No moments survive from a start with parallel spins.", "The band gap is indirect, from a point near k = (0.13, 0.12, 0.08) to Γ. The least direct gap lies at a point near k = (0.06, 0, 0). Here k is in the reciprocal axes of the conventional cell."]}, "run_times": {"relaxation_and_ground_state": ["The learned potential PET-MAD, first guess at the structure, which DFT may not use (9 atoms): 21 s on 4 vCPUs (AMD EPYC).", "r²SCAN single point, 3 runs (9 atoms): from 8 s (4×4×4 k-mesh) to 26 s (81 k-points, spin-polarised) on 4 vCPUs, summing to 43 s.", "r²SCAN relaxation (9 atoms, 81 k-points, 6 steps): 52 s on 4 vCPUs (Intel Xeon).", "r²SCAN single point with band energies, 4 runs (9 atoms, 81 k-points): from 14 s (bands at 15 k-points) to 25 s (bands at 21 k-points) on 4 vCPUs (Intel Xeon), summing to 77 s.", "r²SCAN+SOC single point with band energies (9 atoms, 4×4×4 k-mesh, bands at 11 k-points): 44 s on 4 vCPUs (Intel Xeon).", "r²SCAN+SOC single point with band energies (9 atoms, 4×4×4 k-mesh, with a search for the band edges over many further k-points): 45 s on 16 vCPUs (AMD EPYC).", "Together these used 28 vCPU-minutes."]}}